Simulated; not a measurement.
{"formula": "ThSiO4", "space_group": "I4_1/amd", "property": "relaxed structure and formation energy", "method": {"name": "r²SCAN", "program": "our DFT code", "known_error": "On oxides and halides in our tests, it missed measured formation enthalpies by 0.07 eV per atom and volumes by 1% on average. Its competing phases and elements may have used any of our builds. Put on one zero, their energies agreed within 0.13 meV per atom in nine of ten, but about one magnetic run in fifty ended in another state."}, "notes": ["A learned potential took the relaxation's first steps, and DFT finished it. No distortion of lower symmetry was looked for, except any that an order of spins or orbitals brings, so the crystal may be unstable against one.", "The values with spin–orbit coupling rest on a further run, with no atom moved. All the others leave it out. In our tests on ThN and ThTe, the coupling raised the formation energy by 0.01 eV per atom in our DFT code, but by 0.06 and 0.03 in VASP.", "The hull is built from a list of measured and predicted phases of these elements, in the same method. Most of those were relaxed by a learned potential and then loosely by DFT, which in a few left the potential's cell as it was.", "In our tests the cohesive energies of Th to Cm missed by up to 1 eV per atom.", "The formation energy is relative to fcc Th, diamond Si and O₂ molecules.", "Thorium has no stable isotope, so this crystal is radioactive.", "The gap in r²SCAN is typically 20 to 30% too narrow, by our tests."], "values": {"formation_energy_eV_per_atom": -3.627, "energy_above_hull_meV_per_atom": 0, "cohesive_energy_eV_per_atom": 7.29, "band_gap_eV": 5.62, "gap_is_direct": false, "least_direct_gap_eV": 5.68, "density_g_per_cm3": 6.65, "volume_Å3_per_atom": 13.48, "magnetic_order": "none", "formation_energy_with_spin_orbit_eV_per_atom": -3.627, "band_gap_with_spin_orbit_eV": 5.64, "least_direct_gap_with_spin_orbit_eV": 5.66, "dimensions_of_bonding": 3, "is_polar": false, "nearest_neighbours_Å": {"Si–O": 1.64, "Th–O": 2.38}, "neighbours": {"Th": "8 O (4 at 2.38 and 4 at 2.47 Å) [distorted ThO₈ triangular dodecahedron]", "Si": "4 O at 1.64 Å [SiO₄ tetrahedron, angles 101 to 114°]", "O": "1 Si at 1.64 Å and 2 Th at 2.38 and 2.47 Å"}, "shortest_distances_of_other_pairs_Å": {"Th–Si": 3.16, "Th–Th": 3.91, "Si–Si": 3.91}, "lowest_mixture_of_other_formulas": [{"formula": "SiO2", "space_group": "P3_221", "share_of_atoms": 0.5, "formation_energy_eV_per_atom": -3.021, "structure_is_from": "the Materials Project"}, {"formula": "ThO2", "space_group": "Fm-3m", "share_of_atoms": 0.5, "formation_energy_eV_per_atom": -4.194, "structure_is_from": "the Materials Project"}], "energy_above_that_mixture_meV_per_atom": -19}, "measured": ["Measured at an unlisted temperature: a = 7.133 Å and c = 6.319 Å (Taylor and Ewing, Acta Crystallographica B, 1978; COD 9007624). The relaxed volume is 0.7% larger. In the measured cell, the relaxed fractional coordinates put every atom within 0.01 Å of its measured place.", "The measured enthalpy of formation is −3.658 eV per atom, by oxide melt solution calorimetry, taken here to be of the form with space group I4_1/amd (Mazeina et al., Geochimica et Cosmochimica Acta, 2005).", "The measured linear thermal expansion is 5.3 × 10⁻⁶/K, along c, from 298 to 773 K (quoted by Strzelecki et al., Inorganic Chemistry, 2021). Expansion usually quickens as a crystal warms, so a value that takes in higher temperatures tends to lie above the one at 300 K.", "The measured linear thermal expansion is 2.5 × 10⁻⁶/K, in the basal plane, from 298 to 773 K (quoted by Strzelecki et al., Inorganic Chemistry, 2021). Expansion usually quickens as a crystal warms, so a value that takes in higher temperatures tends to lie above the one at 300 K.", "A measured enthalpy of formation is usually for about 298 K, and from the elements in their standard states. It includes zero-point motion and the heat that the compound and its elements take up from 0 K, which a calculated formation energy leaves out.", "Measured: density 6.7 g/cm³ (thorite).", "Measured: density 6630 kg/m³ (thorite).", "Measured: density 6.668 g/cm³ (thorite (zircon type), 298 K, X-ray diffraction).", "Measured: formation enthalpy -2144 kJ/mol, or -3.703 eV/atom (powder, 298 K, oxide melt solution calorimetry).", "Measured: formation enthalpy -2117.5 kJ/mol (thorite, 298.15 K).", "Measured: formation enthalpy -2118 kJ/mol (by oxide melt solution calorimetry).", "Measured: volume 13.45 Å³/atom (diffraction).", "Measured: volume 13.43 Å³/atom (diffraction)."], "structure": {"origin_choice": 2, "cell": {"a": 7.151, "c": 6.328}, "sites": [["Th", "4a", 0, 0.75, 0.125], ["Si", "4b", 0, 0.25, 0.375], ["O", "16h", 0, 0.0738, 0.2098]], "relaxed_in": "r²SCAN", "before_relaxation": {"source": "a measured one from the Crystallography Open Database", "space_group": "I4_1/amd", "origin_choice": 2, "cell": {"a": 7.133, "c": 6.319}, "sites": [["Th", "4a", 0, 0.75, 0.125], ["Si", "4b", 0, 0.25, 0.375], ["O", "16h", 0, 0.0732, 0.2104]]}}, "notes_on_the_results": {"notes": ["Through its 8 O, Th shares edges with 4 Th and 2 Si, and corners with 4 Si. Through its 4 O, Si shares edges with 2 Th, and corners with 4 Th.", "Another structure of this formula, a measured one (COD 9007625) in space group P2_1/c, lies 13 meV per atom above the crystal.", "The relaxed crystal is itself among the listed phases, one from the Materials Project, and the Materials Project or the COD lists a sample in its space group.", "No moments survive from a start with parallel spins.", "The band gap is indirect, from the zone-boundary point k = (0.5, 0, 0.5) to Γ. The least direct gap lies at Γ. Here k is in the reciprocal axes of the conventional cell."]}, "run_times": {"relaxation_and_ground_state": ["Our DFT code, r²SCAN single point, 3 runs (12 atoms): from 6 s (4×4×4 k-mesh, spin-polarised) to 16 s (256 k-points) on 4 vCPUs, summing to 28 s.", "Our DFT code, r²SCAN relaxation (12 atoms, 4×4×4 k-mesh, 7 steps): 11 s on 4 vCPUs (Intel Xeon Platinum 8488C).", "Our DFT code, r²SCAN single point with band energies, 2 runs (12 atoms, 4×4×4 k-mesh): 8 s (bands at 27 k-points) and 11 s (bands at 60 k-points) on 4 vCPUs (AMD EPYC).", "Our DFT code, r²SCAN+SOC single point with band energies (12 atoms, 32 k-points, bands at 9 k-points): 14 s on 4 vCPUs (AMD EPYC).", "Together these used 4.8 vCPU-minutes."]}}